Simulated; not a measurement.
{"material": "amorphous Ta₇₆Mo₁₉Ni₅", "nominal_atomic_percent": {"Mo": 19.0, "Ni": 5.0, "Ta": 76.0}, "how_its_cells_were_made": "The learned potential PET-MAD-S 1.6 cooled 6 melts of about 100 atoms (starting temperature 2700 to 3100 K) at 21 to 72 K/ps, with its pressure corrected to DFT's, to 45% of their starting temperature, and then to 300 K in a few ps. VASP, in r²SCAN at one k-point, without spin, then relaxed each glass's atoms and volume at 0 K. So fast a quench leaves more disorder than a real glass has, and the composition may really crystallise or unmix.", "cells": 6, "density": {"method": "The volume that VASP's r²SCAN gave after the learned potential's quench.", "known_error": "Against 31 measured amorphous metals it was 3% high on average, and its root-mean-square error in a change was 9%.", "g_per_cm3": 14.9}, "resistivity": {"method": "Calculated by the Kubo–Greenwood formula, in r²SCAN without spin, by our plane-wave PAW DFT code, at 500 eV on a shifted 3×3×3 mesh. The formula's delta function is broadened to a half-width of 0.1 eV at 1/e of its height. The cells' conductivities are averaged over the axes and then over the cells. The structure is VASP's relaxed one, with no thermal motion, so the temperature enters only by the Fermi function. Spin–orbit coupling, localisation beyond the cell, and a real sample's impurities, voids and surfaces are left out.", "known_error": "It narrowly missed our bar on 93 measured amorphous metals with under 40% of Mn, Fe and Co. It was about 10% low on average, and the root-mean-square error of the logarithm was 26% (32% among films), against 53% for one constant. By a split made afterwards, the 71 that are based on transition metals give 21% against 28%, with 83% of clearly different pairs in the right order, where our bar is 85%. All ten that measure over 300 µΩ cm came out at 0.4 to 0.7 of that. Only one of the 93 held nitrogen, and none was a boride or phosphide of an early transition metal.", "numerical_tests": "In tests on other cells, a 4×4×4 mesh moved seven resistivities by −2 to +7%. In PBEsol, 200 atoms moved three glasses' by about 1%, and raised a better conductor's by 19%. Our own sum on VASP's matrix elements agreed within 3% in three cells, in r²SCAN and PBEsol.", "cautions": ["Some of these results are doubtful; see the notes after them."], "at_300_k_microohm_cm": 144.0, "its_standard_error_over_the_cells": 1.0, "by_cell_microohm_cm": {"1": 147.0, "2": 146.0, "3": 140.0, "4": 142.0, "5": 146.0, "6": 143.0}, "at_other_broadenings_microohm_cm": {"0.05 eV": 149.0, "0.2 eV": 139.0, "0.4 eV": 133.0}, "notes_on_the_results": {"cautions": ["In cell 2, Bragg reflections are stronger than in most of our glasses, and such partial order can lower the resistivity.", "In cells 1, 4, 5 and 6, the program found no broadening at which the conductivity is level at 300 K.", "Among the checked alloys that were calculated at 100 to 200 µΩ cm, one constant did as well as this method (22%), so a small difference from another such alloy may not be real."]}}, "thermal_conductivity": {"method": "The electrons' part is from the same Kubo–Greenwood sums, in r²SCAN without spin, by our plane-wave PAW DFT code. The vibrations' part is by the harmonic theory of Allen and Feldman, in r²SCAN without spin, by our plane-wave PAW DFT code. That relaxed the atoms of cells 1 and 2 again, and found the force constants by perturbation theory, at 500 eV and Γ with the levels smeared by 0.2 eV. They were interpolated to 4×4×4 wavevectors, and the theory's delta function was given a standard deviation of 0.43 meV. The structure is frozen at every temperature. Anharmonicity and the long free paths of sound waves are left out.", "known_error": "It failed our check on 17 totals from laboratories, with a root-mean-square error of the logarithm of 44%, against 42% for a guess from one resistivity for all. Without one paper's three Fe–Sn films, whose values are indirect, those are 27 and 39%. By a split made afterwards, the seven non-magnetic ones, all bulk glasses of Zr or Pd, give 9 and 15%, but are too few to judge by. The electrons' part has the resistivity's error. In five non-magnetic glasses the vibrations' part was 0.4 to 0.8 of what the measured total leaves after the Wiedemann–Franz law. Only room temperature was compared.", "total_at_300_k_w_per_m_k": 5.72, "electrons_part_at_300_k_w_per_m_k": 5.18, "their_lorenz_number_v2_per_k2": 2.48e-08, "vibrations_part_at_300_k_w_per_m_k": 0.54, "total_by_temperature_w_per_m_k": {"100 K": 2.15, "150 K": 3.06, "200 K": 3.95, "250 K": 4.83, "300 K": 5.72, "400 K": 7.5, "500 K": 9.3, "600 K": 11.1}}, "thermopower": {"method": "The same Kubo–Greenwood sums, in r²SCAN without spin, by our plane-wave PAW DFT code.", "known_error": "It isn't converged in the mesh or the broadening, and halving or doubling that flipped its sign in about a third of 270 alloys. In three papers' nine glasses, eight of them based on Ca or Ga, its sign was right, and its root-mean-square error was 4 µV/K, against 6 for guessing zero. It didn't follow their changes with composition.", "at_300_k_microvolt_per_k": 3.7, "its_standard_error_over_the_cells": 0.5, "at_other_broadenings_microvolt_per_k": {"0.05 eV": 7.1, "0.2 eV": 2.0}}, "density_of_states": {"method": "Our sums over the same levels, in r²SCAN without spin, by our plane-wave PAW DFT code, each broadened by exp(−x²/s²) with s = 0.15 eV, and counting both spins.", "known_error": "It wasn't checked against measurements. A measured Sommerfeld coefficient is larger than the bare one, by the electrons' coupling to vibrations and spins.", "at_the_fermi_level_per_ev_and_atom": 0.83, "bare_sommerfeld_coefficient_mj_per_k2_and_mole_of_atoms": 1.9, "by_depth_below_the_fermi_level_per_ev_and_atom": {"0.5 eV": 0.99, "1 eV": 1.2, "1.5 eV": 1.37, "2 eV": 1.41, "2.5 eV": 1.2, "3 eV": 0.88, "3.5 eV": 0.74, "4 eV": 0.91, "4.5 eV": 0.82, "5 eV": 0.31, "5.5 eV": 0.2, "6 eV": 0.17, "6.5 eV": 0.08, "7 eV": 0.09, "7.5 eV": 0.05, "8 eV": 0.03}}, "thermodynamics": {"method": "Our harmonic sums over the modes of cells 1 and 2, in r²SCAN without spin, by our plane-wave PAW DFT code, at constant volume and with no part for electrons or spins.", "known_error": "They weren't checked against measurements. They leave out anharmonicity, expansion, the glass transition and the configurational entropy.", "heat_capacity_j_per_g_k": {"100 K": 0.115, "150 K": 0.135, "200 K": 0.144, "250 K": 0.149, "300 K": 0.151, "400 K": 0.154, "500 K": 0.155, "600 K": 0.156}, "vibrational_entropy_at_300_k_j_per_k_and_mole_of_atoms": 38.9, "zero_point_energy_mev_per_atom": 24.8}, "notes_on_the_results": {"remarks": ["3 of the 6 melts showed Bragg peaks at first, and ended amorphous only when cooled again, faster."]}, "run_times": ["r²SCAN ground state and Kubo–Greenwood sums in our DFT code, 6 runs (100 atoms): 378 to 469 s each on 16 vCPUs (AMD EPYC).", "r²SCAN relaxation, perturbation theory and Allen–Feldman sums in our DFT code, 2 runs (100 atoms): 874 to 965 s each on 16 vCPUs (AMD EPYC)."]}